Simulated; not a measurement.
{"formula": "RbIn2TaCl8", "space_group": "P2/m", "property": "refractive index and optical absorption", "method": {"name": "r²SCAN+rVV10 by independent particles, moved to HSE06's gap, without excitons, local fields, phonons or spin–orbit coupling", "program": "dft", "known_error": "In our tests on 54 crystals with direct gaps over 1.2 eV, it missed the refractive index measured below the gap by 3% on average, while Abbe numbers were about a quarter too high, and absorption near the edge was often only half the measured."}, "notes": ["The onsets share the error of HSE06's gap. We have no test on such crystals, and in our tests on other compounds of early transition metals HSE06 was usually wider than the measured gap, mostly an edge of absorption, by 0.4 to 1.0 eV.", "Coordinates of k are in the reciprocal axes of the conventional cell."], "caution": "The crystal's structure or ground state is in some doubt; see the notes after the results.", "structure": {"cell": {"a": 5.849, "b": 9.192, "c": 7.212, "beta": 109.49}, "sites": [["Rb", "1a", 0, 0, 0], ["In", "2l", 0.5, 0.2321, 0.5], ["Ta", "1b", 0, 0.5, 0], ["Cl", "2m", 0.418, 0, 0.7225], ["Cl", "2n", 0.4106, 0.5, 0.1887], ["Cl", "4o", 0.0602, 0.3164, 0.788]], "relaxed_in": "r²SCAN+rVV10", "starting_structure": "a calculated one from the Alexandria database"}, "values": {"refractive_index_at_long_wavelengths": 2.24, "electronic_permittivity": 5.0, "refractive_index_at_589_nm": 2.37, "refractive_index_at_589_nm_by_polarisation": {"at 45° from c": 2.16, "at 26° from a": 1.98, "along b": 3.25}, "birefringence_at_long_wavelengths": 0.542, "birefringence_at_589_nm": 1.275, "abbe_number": null, "onset_of_direct_absorption_at_1_per_μm_eV": 1.56, "onset_above_band_gap_eV": 0.05, "onset_of_direct_absorption_at_10_per_μm_eV": 1.74, "direct_absorption_at_589_nm_per_μm": 30, "efficiency_of_an_ideal_solar_cell_0.5_μm_thick_by_direct_absorption_percent": 28.1}, "ground_state": {"method": "r²SCAN+rVV10", "program": "dft", "energy_above_hull_meV_per_atom": 88, "magnetic_order": "none"}, "notes_on_the_results": {"notes": ["Every transition is moved up by 0.43 eV, which makes the least direct gap 1.56 eV, as in HSE06. The band gap in HSE06 is 1.51 eV, and without phonons nothing is absorbed between the two.", "The transition across r²SCAN+rVV10's least direct gap, at the zone-boundary point k = (0.5, 0, −0.5), is weak: its Kane energy 2|p|²/m is 0.75 eV, as a mean over polarisations. No transition at that point up to 3.0 eV higher has a mean Kane energy of 1 eV.", "Some polarisation reaches 1 per μm at 1.56 eV, and at 1.76 eV all of them do, a spread of 0.19 eV. The first polarisation lies at 45° from c and the last along b, 90° apart.", "Up to 9 eV, the mean ε₂, smoothed by 0.1 eV, has peaks of 6.1 at 2.0 eV, 4.5 at 4.8 eV and 3.3 at 6.6 eV.", "Light of 589 nm lies above the direct gap, so the index there is the real part of a complex one, which we haven't tested and which can change fast with the wavelength. The mean index doesn't rise from 656 nm to 486, where it is 2.83 and 1.63, so it has no Abbe number.", "Sunlight (AM1.5G) offers 28.6 mA/cm² above the band gap of 1.51 eV, of which a film 500 nm thick on a mirror, with no reflection at its front, absorbs 25.2 by direct transitions. With only the radiative loss of a perfect absorber with that gap, a film's efficiency would be 28.1%.", "The remaining notes are on the crystal's structure and ground state.", "The crystal's strongest bonds, judged by their lengths, formed layers before its relaxation, and now form a three-dimensional network.", "At its size, the gap in r²SCAN+rVV10 is typically 20 to 40% too narrow, by our tests, and can be under half the real one."]}, "run_times": {"this_property": ["HSE06 single point with band energies (12 atoms, 40 k-points, bands at 5 k-points): 31 s on 16 vCPUs (Intel Xeon).", "r²SCAN+rVV10 single point with independent-particle optics (12 atoms, 48 k-points, 122 bands, k·p interpolation between the k-points): 80 s on 4 vCPUs (Intel Xeon).", "r²SCAN+rVV10 single point with independent-particle optics (12 atoms, 48 k-points, 1 k-point for the optics, 25 empty bands): 74 s on 4 vCPUs (Intel Xeon).", "Together these used 19 vCPU-minutes."]}}